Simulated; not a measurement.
{"formula": "Ca2VO4", "space_group": "I-42d", "property": "band gap and magnetic moments under pressure", "method": {"name": "r²SCAN+U (U = 1 eV on V), from cells of slightly less and more volume with the shape and atoms relaxed, at 0 K", "program": "dft", "known_error": "In our tests of r²SCAN on nine mostly stiff crystals without moments, the gap's dE/d ln V was on average 1.0 eV from the measured one and its dE/dP 7 meV per GPa, though a soft crystal's error per GPa can be many times that, and those tests say nothing of a magnet's slopes."}, "notes": ["The remaining notes are on the crystal's structure and ground state.", "r²SCAN+U can choose the wrong magnetic order, or give one to a crystal that really has none.", "A U can give moments to a compound with one d electron that really has none, as it does the metal SrVO₃, and VO₂, whose ions really pair."], "caution": "The crystal's structure or ground state is in some doubt; see the notes after the results.", "structure": {"cell": {"a": 7.751, "c": 6.94}, "sites": [["Ca", "8d", 0.2878, 0.25, 0.125], ["V", "4a", 0, 0, 0], ["O", "16e", 0.0411, 0.2053, 0.888]], "relaxed_in": "r²SCAN+U (U = 1 eV on V)", "starting_structure": "a calculated one from the Alexandria database"}, "values": {"gap_slope_with_pressure_meV_per_GPa": 21.4, "gap_slope_with_log_volume_eV": -1.68, "least_direct_gap_slope_with_log_volume_eV": -1.68, "log_moment_slope_with_log_volume": 0.11, "hydrostatic_bulk_modulus_GPa": 78.9}, "ground_state": {"method": "r²SCAN+U", "program": "dft", "energy_above_hull_meV_per_atom": 56, "band_gap_eV": 1.26, "magnetic_order": "antiferromagnetic"}, "notes_on_the_results": {"notes": ["With 2% less and more volume (steps of 0.02 in ln V), and the shape and atoms relaxed, in the same magnetic order, the pressure changes by +1.64 and −1.52 GPa, which is a bulk modulus of 78.9 GPa. Each 1% of volume changes a by 0.36% and c by 0.28%.", "The r²SCAN+U gap changes by +35 meV when squeezed and by −33 meV when stretched, so dE/d ln V is −1.68 eV and dE/dP is 21.4 meV per GPa.", "The gap stays direct, so the least direct gap has nearly the same slope.", "The integral of the spin density's size, which is 0.16 μB per atom, changes by −0.23% when squeezed and by +0.21% when stretched, so d ln m/d ln V is 0.11.", "The remaining notes are on the crystal's structure and ground state.", "Another structure of this formula, one built by analogy with a form of Ca₂MnO₄, in space group I4_1/acd, lies 44 meV per atom below the crystal."]}, "run_times": {"this_property": ["r²SCAN+U relaxation in a fixed cell, 5 runs (14 atoms, 192 k-points, spin-polarised): from 15 s (1 step) to 40 s (4 steps) on 16 vCPUs (AMD EPYC), summing to 2.4 min.", "r²SCAN+U single point with band energies, 3 runs (14 atoms, 192 k-points, bands at 46 k-points, spin-polarised): 25 to 31 s each on 16 vCPUs (AMD EPYC), summing to 84 s.", "Together these used 61 vCPU-minutes."]}}